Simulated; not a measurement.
{"formula": "Gd3Y13O24", "space_group": "C2", "property": "lattice thermal conductivity", "of": {"temperature_K": 300}, "method": {"name": "the phonons' Boltzmann equation with three-phonon, four-phonon and isotope scattering but none by spins, and wave-like tunnelling between branches, on forces from r²SCAN", "program": "The DFT code, phono3py 4.13 and FourPhonon 1.3, with our own scripts for the force constants", "known_error": "In our test of r²SCAN near 300 K on 44 crystals that are bonded in three dimensions, it lay typically 13% above single crystals' measured values and 50% above polycrystals', and one in ten was off by a factor of 2. None of those was a metal or a magnet, or held hydrogen."}, "notes": ["Gd and Y are ordered here on sites with like surroundings, over which a real sample may mix them at random. The conductivity is the ordered model's. Scattering by disorder is left out, so the disordered alloy's may be several times lower, above all where it mixes unlike masses.", "The conductivity is a mean over directions, for the perfect lattice as it is at 0 K, whether or not that survives to this temperature.", "The force constants were fitted to the forces in 142 randomly displaced supercells, with Born charges found by perturbation theory with PBEsol, on the crystal as relaxed in that.", "The forces are those of the ferrimagnetic state that was calculated, at 0 K. Heat that the spins carry is left out, and so is their scattering of phonons. That scattering would lower the lattice's part, above all where the spins are disordered. In our test at 300 K, MnF₂, MnO and MnTe, and NiO and Fe₂O₃ with a U, came out at 0.7 to 1.4 times their measured conductivities, but Cr₂O₃ at 3.4 times.", "The strongest bonds set the cubic forces' share, which says little of a loosely held atom.", "The carriers' medians are weighted by the heat that each mode carries, and that of the free path needn't be the product of the other two. These medians follow whichever modes still carry the heat, so more scattering can raise them.", "Branches are counted from the lowest at each wavevector.", "The phonons' mesh has 150 wavevectors, and a listed mode's share of the heat is that of all its equivalent wavevectors together. The modes nearest Γ also stand for the longer waves that the mesh misses, so their shares, and those of the lowest frequencies, depend on the mesh.", "Tunnelling between branches is in the conductivity, and is left out of the shares of the heat and of the medians.", "An element's sites are numbered in the order in which the structure lists them.", "The heat capacity and the diffusivity too are the vibrations' alone.", "Wavevectors q are in the reciprocal axes of the conventional cell.", "The remaining notes are on the crystal's structure and ground state.", "The gap in r²SCAN is typically 20 to 30% too narrow, by our tests.", "r²SCAN can choose the wrong magnetic order, or give one to a crystal that really has none."], "caution": "The crystal's structure or ground state is in some doubt; see the notes after the results.", "values": {"conductivity_W_per_m_K": 10, "conductivity_by_axis_W_per_m_K": {"a": 10, "b": 10, "c": 10}, "principal_conductivities_W_per_m_K": [9.9, 10, 11], "isotopically_pure_conductivity_W_per_m_K": 10, "conductivity_in_100_nm_grains_W_per_m_K": 4.8, "frequency_below_which_heat_is_carried_in_100_nm_grains_cm-1": {"50%": 70, "90%": 166}, "percent_of_heat_by_the_lowest_three_branches_in_100_nm_grains": 63, "lattice_thermal_diffusivity_mm2_per_s": 4.6, "isochoric_heat_capacity_MJ_per_m3_K": 2.24, "heat_carriers": {"median_free_path_nm": 140, "median_speed_km_per_s": 3.2, "median_lifetime_ps": 32, "percent_of_heat_capacity_that_carries_half_the_heat": 0.45}, "frequency_below_which_heat_is_carried_cm-1": {"50%": 57, "90%": 105}, "percent_of_heat_by_frequency_cm-1": {"0 to 40": 30, "40 to 60": 24, "60 to 80": 25, "80 to 100": 10, "100 to 120": 3, "120 to 140": 2, "140 to 160": 1, "over 160": 5}, "percent_of_heat_by_branch": {"1": 30, "2": 24, "3": 27, "4": 3, "5": 2, "6": 1, "7 to 120": 12}, "modes_that_carry_the_most_heat": [{"branch": 3, "at": "q = (0, 1/5, 0)", "equivalent_wavevectors": 2, "frequency_cm-1": 39, "speed_km_per_s": 6.2, "lifetime_ps": 86, "percent_of_heat": 4.5}, {"branch": 3, "at": "q = (1/3, 0, −1/5)", "equivalent_wavevectors": 2, "frequency_cm-1": 48, "speed_km_per_s": 6.2, "lifetime_ps": 52, "percent_of_heat": 3.5}, {"branch": 3, "at": "q = (1/3, 1/5, −1/5)", "equivalent_wavevectors": 4, "frequency_cm-1": 63, "speed_km_per_s": 6.2, "lifetime_ps": 27, "percent_of_heat": 2.9}, {"branch": 3, "at": "q = (0, 0, 1/5)", "equivalent_wavevectors": 2, "frequency_cm-1": 57, "speed_km_per_s": 6.2, "lifetime_ps": 36, "percent_of_heat": 2.9}, {"branch": 3, "at": "q = (0, 1/5, 1/5)", "equivalent_wavevectors": 4, "frequency_cm-1": 70, "speed_km_per_s": 6.1, "lifetime_ps": 24, "percent_of_heat": 2.9}, {"branch": 3, "at": "q = (1/3, 0, 0)", "equivalent_wavevectors": 2, "frequency_cm-1": 65, "speed_km_per_s": 6.0, "lifetime_ps": 42, "percent_of_heat": 2.8}, {"branch": 1, "at": "q = (1/3, 0, −1/5)", "equivalent_wavevectors": 2, "frequency_cm-1": 24, "speed_km_per_s": 3.2, "lifetime_ps": 160, "percent_of_heat": 2.7}, {"branch": 1, "at": "q = (1/3, 1/5, −1/5)", "equivalent_wavevectors": 4, "frequency_cm-1": 31, "speed_km_per_s": 3.1, "lifetime_ps": 97, "percent_of_heat": 2.6}], "heat_capacity_weighted_anharmonic_linewidth_percent_of_frequency": 1.4, "cubic_forces_at_classical_thermal_displacements_percent_of_harmonic": 15, "four_phonon_percent_of_heat_carrying_phonons_scattering": 2, "tunnelling_percent_of_conductivity": 6}, "structure": {"cell": {"a": 15.044, "b": 10.648, "c": 10.641, "beta": 134.94}, "sites": [["Gd", "2a", 0, 0, 0], ["Gd", "4c", 0.2178, 0.5314, 0.968], ["Y", "2a", 0, 0.4981, 0], ["Y", "2b", 0, 0.064, 0.5], ["Y", "2b", 0, 0.5648, 0.5], ["Y", "4c", 0.0017, 0.2825, 0.253], ["Y", "4c", 0.0014, 0.7808, 0.251], ["Y", "4c", 0.2179, 0.0319, 0.4684], ["Y", "4c", 0.2495, 0.7822, 0.7164], ["Y", "4c", 0.2497, 0.281, 0.7818], ["O", "4c", 0.0979, 0.411, 0.7054], ["O", "4c", 0.0978, 0.6519, 0.99], ["O", "4c", 0.0983, 0.9116, 0.4887], ["O", "4c", 0.1, 0.1533, 0.2111], ["O", "4c", 0.1281, 0.1422, 0.7789], ["O", "4c", 0.1291, 0.9189, 0.9773], ["O", "4c", 0.1302, 0.423, 0.2818], ["O", "4c", 0.13, 0.6408, 0.4784], ["O", "4c", 0.1387, 0.3776, 0.0193], ["O", "4c", 0.1389, 0.6848, 0.7581], ["O", "4c", 0.1411, 0.1825, 0.5215], ["O", "4c", 0.1432, 0.8797, 0.2647]], "relaxed_in": "r²SCAN", "starting_structure": "a calculated one from the Materials Project"}, "ground_state": {"method": "r²SCAN", "program": "dft", "energy_above_hull_meV_per_atom": 1, "magnetic_order": "ferrimagnetic", "kind_of_order_is_decided_in_this_method": false}, "notes_on_the_results": {"notes": ["The direction of the lowest principal value lies 18° from a.", "The conductivity would be 2% higher without four-phonon scattering, and unchanged in the relaxation-time approximation.", "Our own correction for the longest sound waves, which phono3py's mesh samples poorly, gives 19% of the conductivity.", "The grains' walls are taken to scatter every phonon. The conductivity in grains includes 0.61 W/(m K) of tunnelling, which was calculated again with the walls' scattering added to the modes' widths.", "Tunnelling isn't calculated again for the mean values without four-phonon scattering and with one isotope of each element, but is held at 0.60 W/(m K).", "By the fitted force constants, the lowest optical mode at Γ is 100 cm⁻¹, with 67% of its kinetic energy on Gd (64% on Gd2) and 27% on Y; and the lowest mode of the waves that double the cell, at q = (0, 0, 1/2), is 63 cm⁻¹, moving the atoms mostly along a, with 48% of its kinetic energy on Gd (32% on Gd2 and 16% on Gd1), 39% on Y and 13% on O. A mode can be low because its atoms are heavy, so these shares needn't show which atom is held most loosely.", "A separate calculation of its harmonic spectrum, by frozen waves, found no imaginary mode at its own wavevectors.", "The remaining notes are on the crystal's structure and ground state.", "The magnetic order is undecided, since the lowest states are too close to rank with confidence."]}, "run_times": {"this_property": ["Drawing of randomly displaced supercells: 11 s on 4 vCPUs (Intel Xeon).", "r²SCAN single point, 146 runs (spin-polarised): from 23 s (120 atoms, 2 k-points) to 2.8 min (200 atoms, 4 k-points) on 16 vCPUs, summing to 3.2 h.", "PBEsol single point, 2 runs (40 atoms, spin-polarised): 36 s (24 k-points) and 53 s (4×4×4 k-mesh) on 16 vCPUs (AMD EPYC).", "PBEsol relaxation (40 atoms, 24 k-points, spin-polarised, 6 steps): 59 s on 16 vCPUs (AMD EPYC).", "PBEsol single point with band energies, 3 runs (40 atoms, 4×4×4 k-mesh, spin-polarised): from 92 s (bands at 17 k-points) to 2.4 min (bands at 69 k-points) on 16 vCPUs (AMD EPYC), summing to 5.5 min.", "PBEsol DFPT permittivity and Born charges with their ground state (40 atoms, 24 k-points, further k-points of its own for the field's response, spin-polarised): 2.0 min on 16 vCPUs (AMD EPYC).", "phono3py and FourPhonon, phonon Boltzmann transport with three-phonon scattering and randomly sampled four-phonon processes, after a fit of force constants to given forces (40 atoms, 150 three-phonon q-points): 34 min on 16 vCPUs (Intel Xeon).", "Together these used 62 vCPU-hours."]}}